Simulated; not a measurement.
{"title": "Selective deposition: a molecule's loss from a full layer of AcOH [acetic acid] on bare Ru(0001), by heat", "notation": "A star marks what is bound to the surface. Where an atom or a bond is called the face's, it may be the layer's.", "scope": "Only a few sorts of loss were searched, and “the by-product” is whatever leaves the layer. The molecule's going back as it came isn't among them. What a scission leaves on the metal wasn't followed further. No other isomer of what leaves was searched.", "series": [{"series": "Selective deposition: a molecule's loss from a layer of AcOH [acetic acid] on each surface, by heat", "what_changes": "the surface"}, {"series": "Selective deposition: a molecule's loss from a layer of each inhibitor on bare Ru(0001), by heat", "what_changes": "the inhibitor"}], "method": {"slab": "The slab was cut from the bulk crystal, with 4 atomic layers. The lowest 2 are held at the bulk's places. Its pattern was then repeated in a wider cell. It carries a layer of C₂H₃O₂ from AcOH, held by O–Ru bonds (AcOH → C₂H₃O₂* + ½ H₂), with 12 in the cell, or 7.6 per nm². Learned potentials proposed that packing, and it's full by our own criterion. For each sort of loss up to three molecules were tried, from the half that the potential finds better held (or the nearest pairs, for a disulfide), and the easiest is given. A weaker one may go sooner, and the last ones later. For this record DFT relaxed all but the 50 held atoms of the slab's 184 (Ru₁₀₀C₂₄H₃₆O₂₄), in a periodic cell of 13.49 by 13.49 Å at 120° (1.57 nm²) that is 27.5 Å high.", "dft": "Plane-wave PAW DFT, with a cutoff of 540 eV (around which the plane waves fade out), a 2×2 mesh of k-points shifted from Γ by 0.5 and 0.5 of a step, Gaussian smearing of 0.2 eV and a dipole correction. Each gas is one molecule in a box, at the same cutoff. Structures were converged on r²SCAN+rVV10's own forces, to 0.03 eV/Å unless a doubt says otherwise, by our optimiser, in which a learned potential only chooses the next point. Each energy is then a single point with a search for lower electronic states, magnetic ones included. The values in optB88-vdW, rev-vdW-DF2 and RPBE are such single points on r²SCAN+rVV10's structures, and not those methods' own minima or saddles. RPBE has no dispersion term, so can put a state that dispersion binds, as it does a large adsorbed molecule, far too high.", "search_for_reactions": "The sorts of reaction were chosen by rule, from the molecule's groups and the face's sites. Each was searched with the potential PET-MAD (PET-MAD-S 1.6, learned from r²SCAN without spin), with D3(BJ) added, from many conformers at a few sites of each kind, by climbing from half-made bonds and by driving them. DFT followed the likeliest paths of the likeliest sorts, going by their tops and by how firmly their products are held. A product is its own path's, and a lower one may lie at another site. A saddle has a negative curvature in DFT, and was followed down on both sides. No barrier was searched for between the layer and a path's own start. A lower path, or another reaction altogether, may exist.", "warnings": "The optimiser's points go through the program's interface for dynamics, which can warn of a trajectory's energy whenever the search jumps to an unrelated structure. A real change of electronic state at a given structure shows against its single point, and is then listed as a doubt.", "states": "All of these are r²SCAN+rVV10's, unless a key names another method. An atom's number is its place in the cell, and a bonded neighbour is any atom within about 1.3 times the sum of the covalent radii, which at a saddle can be a mere contact. Energies count from the surface before the step, with any arriving gas far away. An imaginary wavenumber is from DFT's curvature along a direction that the optimiser's model gave, so its size is a lower limit. Where a molecule has no bound empty level, its LUMO is a state of its box. The dipole is the whole cell's, and is positive where its positive end is on top. Lists of vibrations hold the other atoms still, and so can give a smaller imaginary one. Positions are those of the molecule and the atoms that hold it, with the vacuum along +z."}, "known_errors": ["This method's transition states missed our check against measurements: r²SCAN+rVV10 put 18 of 19, mostly of small molecules on silicon and metals, lower against the gas than experiments do, and was off by 0.38 eV on average (76% of their mean size, or 3.7 decades in a rate at 250 °C), and rev-vdW-DF2 by 0.30 eV (59%). A second check judged r²SCAN+rVV10's mean errors by pass marks that we fixed beforehand. Its measurements are mostly of small molecules, and its desorptions mostly of weakly bound ones, near 200 K. The 55 free-energy barriers to desorption from metals were 22% off, mostly too high, which passes, but is no better than guessing one value for all (rev-vdW-DF2 was 30% off, mostly too low, and misses). Without Au and Ag r²SCAN+rVV10's error is 32%, which would miss. The 31 on bare oxides and graphite were 18% off, which passes (rev-vdW-DF2 was 29% off, and misses). The 20 prefactors of desorption were 1.5 decades off, mostly too high, which only just passes, but is no better than guessing one value for all. The 16 free-energy barriers to a first reaction on metals were 26% off, mostly too low, which misses (rev-vdW-DF2 was 26% off, mostly too low, and misses). The 14 free-energy barriers to a layer's decomposition on metals were 51% off, mostly too high, which misses, and is no better than guessing one value for all (rev-vdW-DF2 was 50% off, and misses). The worst was four times too high, in a perfect layer that left its fragments no free site, and 3 more layers gave no value. The 10 chances that a precursor reacts at a collision were 4.2 decades off, too high in 8, which misses, and is no better than guessing one value for all (rev-vdW-DF2 was 4.0 decades off, too high in 8, and misses). About half of those references are our estimates from the dose that saturates a face, whereas the calculation is for its best site. The 12 chances that H₂ or CH₄ reacts at a collision with a metal were 1.6 decades off, too high in 12, which passes (rev-vdW-DF2 was 1.0 decades off, too high in 10, and passes). The 43 full layers' densities were 27% off, which misses. On metals the outcome was right for 42 of 43 molecules that react on heating, and 18 of 27 that leave whole, which misses. Another 5 of its slowest cases hadn't ended. No rate was checked for a precursor of Mo, Ru or Hf, on a native oxide, or for any precursor on a layer.", "Outside the rates, energies are electronic ones, extrapolated to no smearing, with no zero-point, thermal or entropy terms and no spin–orbit coupling. They hold for this slab and coverage, and the slab's size wasn't varied for this case.", "The layer is one small, perfect patch, and its neighbours' rearranging adds noise to every energy. A molecule beside a gap, a step or an earlier loss may go much sooner. One that has made further bonds to the face or to its neighbours, which this layer leaves out, may go much later.", "These are calculated steps on ideal slabs, and no forecast of whether or where a film grows, even where the methods agree. A rule that we built on such steps called 22 of 50 published cases of selective deposition rightly (44%), where always saying “no selectivity” gets 25."], "doubts": ["An acid's layer on a metal may also decompose by C–H scission, which wasn't searched, and so may go far sooner than this.", "Some of these results are doubtful; see the notes after them."], "reactions": [{"sort": "C–C scission", "equation": "C₂H₃O₂* → CH₃* + CO₂", "reacting_bonds": {"where_the_path's_search_began": "with the C brought to a Ru atom bonded to one O and nine Ru, for the second molecule that was tried", "bonds_to_break": ["C123–C122"], "pairs_that_the_search_drew_together": ["C122–Ru89"], "bonds_free_to_break_or_stay": ["O124–Ru85", "O125–Ru84"]}, "outcome": "One saddle was found on the path.", "doubts": ["Some of these results are doubtful; see the notes after them."], "values": [{"quantity": "energy of the highest saddle, from the surface before it", "eV": {"r²SCAN+rVV10": 3.03, "optB88-vdW": 3.22, "rev-vdW-DF2": 3.03, "RPBE": 3.78}, "agreement": "The slab's 3 methods with dispersion agree on the sign, and span 0.19 eV, or 6% of r²SCAN+rVV10's value. RPBE, without dispersion, has the same sign as r²SCAN+rVV10."}, {"quantity": "energy of the path's last minimum, from the surface before it. It lies near or above the products apart, and no barrier between the two is known", "eV": {"r²SCAN+rVV10": 2.89, "optB88-vdW": 3.09, "rev-vdW-DF2": 2.92, "RPBE": 3.7}, "agreement": "The slab's 3 methods with dispersion agree on the sign, and span 0.20 eV, or 7% of r²SCAN+rVV10's value. RPBE, without dispersion, has the same sign as r²SCAN+rVV10."}, {"quantity": "reaction energy with the by-product in the gas, from the surface before it", "eV": {"r²SCAN+rVV10": 1.41, "optB88-vdW": 1.34, "rev-vdW-DF2": 1.17, "RPBE": 0.1}, "agreement": "The slab's 3 methods with dispersion agree on the sign, and span 0.24 eV, or 17% of r²SCAN+rVV10's value. RPBE, without dispersion, has the same sign as r²SCAN+rVV10."}], "states": [{"state": "the path's start", "is": "a minimum", "energy_eV": 0.23, "lengths_Å": {"C123–C122": 1.5, "C122–Ru89": 4.71, "O124–Ru85": 2.1, "O125–Ru84": 2.09}, "other_bonds_since_the_reactants": "Ru92–O174 and Ru93–O132 formed, and Ru89–O132 and Ru93–O174 parted"}, {"state": "the saddle", "is": "a saddle", "energy_eV": 3.03, "lengths_Å": {"C123–C122": 2.22, "C122–Ru89": 2.22, "O124–Ru85": 2.14, "O125–Ru84": 2.14}, "imaginary_wavenumber_per_cm": 344, "bonded_neighbours_Å": {"Ru84": "O125 2.14, C123 2.21, 9 Ru at 2.56 to 2.75", "Ru85": "O124 2.14, C123 2.24, 9 Ru at 2.56 to 2.75", "Ru89": "C122 2.22, 9 Ru at 2.60 to 2.73", "C122": "H128 1.08, H127 1.08, H126 1.09, Ru89 2.22", "C123": "O124 1.24, O125 1.24, Ru84 2.21, Ru85 2.24", "O124": "C123 1.24, Ru85 2.14", "O125": "C123 1.24, Ru84 2.14"}, "bader_charges_e": {"Ru84": 0.23, "Ru85": 0.24, "Ru89": 0.19, "C122": -0.3, "C123": 1.64, "O124": -1.14, "O125": -1.15}, "work_function_eV": 3.19, "dipole_e_Å": 1.65, "other_bonds_since_the_reactants": "Ru92–O174 and Ru93–O132 formed, and Ru89–O132 and Ru93–O174 parted"}, {"state": "the path's end", "is": "a minimum", "energy_eV": 2.89, "lengths_Å": {"C123–C122": 2.6, "C122–Ru89": 2.14, "O124–Ru85": 2.14, "O125–Ru84": 2.22}, "bonded_neighbours_Å": {"Ru84": "C123 2.09, O125 2.22, 9 Ru at 2.60 to 2.73", "Ru85": "O124 2.14, C123 2.31, 9 Ru at 2.55 to 2.74", "Ru89": "C122 2.14, 9 Ru at 2.60 to 2.73", "C122": "H127 1.07, H126 1.07, H128 1.08, Ru89 2.14", "C123": "O125 1.23, O124 1.24, Ru84 2.09, Ru85 2.31", "O124": "C123 1.24, Ru85 2.14", "O125": "C123 1.23, Ru84 2.22"}, "bader_charges_e": {"Ru84": 0.2, "Ru85": 0.25, "Ru89": 0.19, "C122": -0.26, "C123": 1.66, "O124": -1.15, "O125": -1.14}, "work_function_eV": 3.22, "dipole_e_Å": 1.62, "other_bonds_since_the_reactants": "Ru84–C123, Ru85–C123, Ru92–O174 and Ru93–O132 formed, and Ru89–O132 and Ru93–O174 parted"}, {"state": "the surface after the step", "is": "a minimum", "lengths_Å": {"C122–Ru89": 2.35}, "bonded_neighbours_Å": {"Ru84": "C122 2.28, 9 Ru at 2.55 to 2.73", "Ru85": "C122 2.33, 9 Ru at 2.54 to 2.73", "Ru89": "C122 2.35, 9 Ru at 2.53 to 2.74", "C122": "H127 1.10, H126 1.11, H128 1.11, Ru84 2.28, Ru85 2.33, Ru89 2.35"}, "bader_charges_e": {"Ru84": 0.14, "Ru85": 0.14, "Ru89": 0.13, "C122": -0.4}, "work_function_eV": 3.04, "dipole_e_Å": 1.78, "other_bonds_since_the_reactants": "Ru84–C122, Ru85–C122, Ru92–O174 and Ru93–O132 formed, and Ru89–O132 and Ru93–O174 parted"}, {"state": "the leaving gas", "is": "a molecule of CO₂", "bonded_neighbours_Å": {"C123": "O125 1.16, O124 1.16", "O124": "C123 1.16", "O125": "C123 1.16"}, "bader_charges_e": {"C123": 2.34, "O124": -1.17, "O125": -1.17}, "homo_lumo_gap_eV": {"r²SCAN+rVV10": 9.0}}], "vibrations_at_its_top": {"method": "r²SCAN+rVV10, harmonic, with imaginary wavenumbers written as negative", "moving_atoms": "C2H3O2", "zero_point_energy_less_the_reactants_eV": -0.08, "wavenumbers_per_cm": [3297, 3182, 3094, 1692, 1462, 1452, 1224, 1122, 776, 769, 652, 494, 426, 374, 363, 314, 311, 265, 213, 190, -337]}, "positions_Å": {"the saddle": "Ru84 2.73 3.08 12.29; Ru85 -0.01 3.08 12.29; Ru89 1.35 5.41 12.38; C122 1.37 5.36 14.59; C123 1.38 3.21 14.03; O124 0.23 2.94 14.40; O125 2.54 2.97 14.42; H126 1.40 4.60 15.37; H127 0.44 5.89 14.74; H128 2.28 5.91 14.72", "the surface after the step": "Ru84 2.67 3.13 12.26; Ru85 0.05 3.13 12.26; Ru89 1.35 5.38 12.26; C122 1.40 3.82 14.03; H126 0.56 3.23 14.44; H127 1.38 4.83 14.48; H128 2.32 3.33 14.41"}, "notes_on_the_results": {"doubts": ["By the path's start, Ru92–O174 formed too. The energies include that."]}}, {"sort": "C–O scission", "equation": "C₂H₃O₂* → C₂H₃O* + O*", "reacting_bonds": {"where_the_path's_search_began": "with the C brought to a Ru atom bonded to one O and nine Ru, for the second molecule that was tried", "bonds_to_break": ["C123–O125"], "pairs_that_the_search_drew_together": ["C123–Ru84"]}, "outcome": "One saddle was found on the path.", "doubts": ["Some of these results are doubtful; see the notes after them."], "values": [{"quantity": "energy of the highest saddle, from the surface before it", "eV": {"r²SCAN+rVV10": 2.78, "optB88-vdW": 2.79, "rev-vdW-DF2": 2.71, "RPBE": 3.2}, "agreement": "The slab's 3 methods with dispersion agree on the sign, and span 0.08 eV, or 3% of r²SCAN+rVV10's value. RPBE, without dispersion, has the same sign as r²SCAN+rVV10."}, {"quantity": "reaction energy with all the products on the surface, from the surface before it", "eV": {"r²SCAN+rVV10": 2.07, "optB88-vdW": 2.04, "rev-vdW-DF2": 2.01, "RPBE": 2.47}, "agreement": "The slab's 3 methods with dispersion agree on the sign, and span 0.06 eV, or 3% of r²SCAN+rVV10's value. RPBE, without dispersion, has the same sign as r²SCAN+rVV10."}], "states": [{"state": "the saddle", "is": "a saddle", "energy_eV": 2.78, "lengths_Å": {"C123–O125": 1.63, "C123–Ru84": 2.12}, "imaginary_wavenumber_per_cm": 387, "bonded_neighbours_Å": {"Ru84": "O125 2.00, C123 2.12, 9 Ru at 2.59 to 2.93", "C123": "O124 1.28, O125 1.63, C122 1.49, Ru84 2.12", "O125": "C123 1.63, Ru84 2.00, Ru89 2.09, Ru88 2.15"}, "bader_charges_e": {"Ru84": 0.32, "C123": 0.92, "O125": -0.9}, "work_function_eV": 3.12, "dipole_e_Å": 1.71, "other_bonds_since_the_reactants": "Ru88–O125, Ru89–O125 and Ru92–O146 formed, and Ru88–O146 parted"}, {"state": "the path's end", "is": "a minimum", "energy_eV": 2.07, "lengths_Å": {"C123–O125": 2.45, "C123–Ru84": 2.08}, "bonded_neighbours_Å": {"Ru84": "O125 2.01, C123 2.08, 9 Ru at 2.61 to 2.89", "C123": "O124 1.24, C122 1.49, Ru84 2.08", "O125": "Ru88 1.88, Ru84 2.01, Ru89 2.17"}, "bader_charges_e": {"Ru84": 0.37, "C123": 0.8, "O125": -0.87}, "work_function_eV": 3.1, "dipole_e_Å": 1.73, "other_bonds_since_the_reactants": "Ru88–O125, Ru89–O125 and Ru92–O146 formed, and Ru88–O146 parted"}], "notes_on_the_results": {"doubts": ["By the path's start, Ru92–O146 formed too. The energies include that."]}}], "rates": {"about": "Rates are by transition-state theory, from each named method's energies on r²SCAN+rVV10's structures, with a value for each temperature. The spread is the range of the methods' logarithms. rev-vdW-DF2 and optB88-vdW are close kin, so their agreement shows little. Gases are ideal, with their translation, rigid rotation, symmetry number and spin. Calculated vibrations are r²SCAN+rVV10's harmonic ones, of the whole molecule and of the surface's light atoms that it engages. A small imaginary one counts as real, and any under 50 cm⁻¹ is raised to that. Estimated vibrations come from a rule of ours, which turns a gas's rigid motions into soft vibrations and is fitted to calculated ones, so their prefactors are only typical ones. On 919 calculated states, most of them outside that fit, it misses the free energy's thermal part by 12% on average (about 13-fold in a rate at 280 °C), and by far more with bulky ligands, so it's shifted to match a like calculated state where there is one. Every site is taken to cover 0.2 nm², to match the calculated one, to ignore its neighbours and to trap each molecule that strikes it while it's empty. Desorption follows from that by detailed balance. “At once” marks a constant over kT/h, about 10¹³ s⁻¹, where this theory fails and no spread is given. A reaction's rate is how fast an unreacted site is converted for good, if that were its only reaction. A product can fall back until its by-product leaves, or until a further step uses it up, which is assumed to take a second. Only the time that a site spends unreacted is counted, so a rate can exceed that step's. A layer's group that leaves as a molecule counts as lost only once it's in the gas. Tunnelling, other conformers and a weakly bound molecule's free gliding are left out, so the spread isn't the whole error. These are single steps on an ideal face, and not rates of growth.", "celsius": [150, 250, 350, 450], "reactions": [{"equation": "C₂H₃O₂* → CH₃* + CO₂", "vibrations": "calculated and estimated", "over_its_transition_state": {"log10_prefactor_per_second_at_250_C": 13.0, "arrhenius_activation_energy_eV_at_250_C": {"r²SCAN+rVV10": 2.98, "rev-vdW-DF2": 2.99, "optB88-vdW": 3.18}, "log10_rate_constant_per_second": {"r²SCAN+rVV10": [-22.5, -15.7, -11.1, -7.8], "rev-vdW-DF2": [-22.6, -15.8, -11.2, -7.8], "optB88-vdW": [-24.9, -17.6, -12.7, -9.1], "spread": [2.4, 1.9, 1.6, 1.3]}}, "log10_reverse_rate_constant_per_second": {"r²SCAN+rVV10": [11.4, 11.8, 12.1, 12.3], "rev-vdW-DF2": [11.6, 11.9, 12.2, 12.4], "optB88-vdW": [11.4, 11.8, 12.0, 12.3], "spread": [0.2, 0.1, 0.2, 0.1]}, "log10_rate_per_site_per_second_if_it_were_the_only_reaction": {"r²SCAN+rVV10": [-22.5, -15.7, -11.1, -7.8], "rev-vdW-DF2": [-22.6, -15.8, -11.2, -7.8], "optB88-vdW": [-24.9, -17.6, -12.7, -9.1], "spread": [2.4, 1.9, 1.6, 1.3]}}, {"equation": "C₂H₃O₂* → C₂H₃O* + O*", "note": "By r²SCAN+rVV10 at 150 °C its product mostly falls back, so its rate rests on the assumed further step, and would be higher if that is quicker, as when its parts move apart on the metal or one of them desorbs.", "vibrations": "calculated and estimated", "over_its_transition_state": {"log10_prefactor_per_second_at_250_C": 13.4, "log10_rate_constant_per_second": {"r²SCAN+rVV10": [-19.1, -12.9, -8.7, -5.6], "rev-vdW-DF2": [-18.3, -12.3, -8.2, -5.2], "optB88-vdW": [-19.3, -13.0, -8.8, -5.7], "spread": [1.0, 0.7, 0.6, 0.5]}}, "log10_rate_per_site_per_second_if_it_were_the_only_reaction": {"r²SCAN+rVV10": [-23.6, -19.1, -16.1, -13.9], "rev-vdW-DF2": [-22.9, -18.6, -15.6, -13.5], "optB88-vdW": [-23.3, -18.8, -15.8, -13.7], "spread": [0.7, 0.5, 0.5, 0.4]}}]}, "notes_on_the_results": {"doubts": ["In C₂H₃O₂* → C₂H₃O* + O* nothing was followed to the gas. Its products lie where the path ended, which may be far above their lowest places. So the molecule may decompose nearly as fast as it crosses that top."]}, "run_times": ["r²SCAN+rVV10 relaxation, with the learned potential PET-MAD choosing the steps, 2 runs (181 to 184 atoms): 210 to 963 s each on 16 vCPUs (AMD EPYC).", "r²SCAN+rVV10 single point, with a search for lower electronic states, 8 runs (181 to 184 atoms): 1,801 to 4,055 s each on 16 vCPUs (AMD EPYC, Intel Xeon).", "search for the step's paths with the learned potential PET-MAD and D3(BJ), 2 runs (184 atoms): 4,879 to 5,675 s each on 32 vCPUs (AMD EPYC).", "r²SCAN+rVV10 search for saddles and their ends in the DFT code, with the learned potential PET-MAD choosing the steps, 2 runs (184 atoms): 3,973 to 5,541 s each on 16 vCPUs (AMD EPYC, Intel Xeon).", "rev-vdW-DF2 single point, with a search for lower electronic states (184 atoms): 1,290 s on 16 vCPUs (AMD EPYC).", "optB88-vdW single point, with a search for lower electronic states (184 atoms): 1,876 s on 16 vCPUs (Intel Xeon).", "RPBE single point, with a search for lower electronic states (184 atoms): 1,174 s on 16 vCPUs (AMD EPYC).", "rev-vdW-DF2 single points on 2 structures in the DFT code, with a search for lower electronic states (184 atoms): 1,719 s on 16 vCPUs (AMD EPYC).", "optB88-vdW single points on 2 structures in the DFT code, with a search for lower electronic states (184 atoms): 1,878 s on 16 vCPUs (AMD EPYC).", "RPBE single points on 2 structures in the DFT code, with a search for lower electronic states (184 atoms): 1,783 s on 16 vCPUs (AMD EPYC).", "r²SCAN+rVV10 relaxation of a molecule in the DFT code, with the learned potential PET-MAD choosing the steps (3 atoms): 36 s on 8 vCPUs (AMD EPYC).", "r²SCAN+rVV10 single point of a molecule in the DFT code, with a search for lower electronic states (3 atoms): 27 s on 8 vCPUs (AMD EPYC).", "rev-vdW-DF2 single point of a molecule in the DFT code, with a search for lower electronic states (3 atoms): 22 s on 8 vCPUs (AMD EPYC).", "optB88-vdW single point of a molecule in the DFT code, with a search for lower electronic states (3 atoms): 57 s on 8 vCPUs (Intel Xeon).", "RPBE single point of a molecule in the DFT code, with a search for lower electronic states (3 atoms): 11 s on 8 vCPUs (AMD EPYC).", "rev-vdW-DF2 single points on 3 structures in the DFT code, with a search for lower electronic states (184 atoms): 3,462 s on 16 vCPUs (AMD EPYC).", "optB88-vdW single points on 3 structures in the DFT code, with a search for lower electronic states (184 atoms): 4,825 s on 16 vCPUs (Intel Xeon).", "RPBE single points on 3 structures in the DFT code, with a search for lower electronic states (184 atoms): 3,818 s on 16 vCPUs (Intel Xeon).", "r²SCAN+rVV10 force constants by finite differences in the DFT code, 4 runs (184 atoms): 1,275 to 4,194 s each on 16 vCPUs (AMD EPYC)."]}